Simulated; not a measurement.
{"formula": "Sc4Cu3Ag", "space_group": "Pmmm", "property": "plasma frequency and Fermi velocity", "method": {"name": "r²SCAN", "program": "The DFT code and BoltzTraP2 26.3.1", "known_error": "In our tests on 28 metals, its plasma frequencies missed the measured ones by 13% in the median and were mostly too high, most of all in the magnets Fe and FeSn, at 1.7 and 2.6 times the measured."}, "notes": ["BoltzTraP2 interpolated the bands from 1624 irreducible k-points. The sums over the Fermi surface are at 300 K, without spin–orbit coupling. The plasma frequency is Drude's, unscreened. All electrons are taken to have one mean free path λ, which isn't calculated. Correlations that make electrons heavier are left out."], "structure": {"cell": {"a": 3.291, "b": 4.652, "c": 9.26}, "sites": [["Sc", "1a", 0, 0, 0], ["Sc", "1c", 0, 0, 0.5], ["Sc", "2r", 0, 0.5, 0.2389], ["Cu", "1f", 0.5, 0.5, 0], ["Cu", "2s", 0.5, 0, 0.2492], ["Ag", "1h", 0.5, 0.5, 0.5]], "relaxed_in": "r²SCAN", "starting_structure": "a calculated one from the Alexandria database"}, "values": {"plasma_frequency_eV": 5.12, "rms_fermi_velocity_1e5_m_per_s": 5.23, "resistivity_times_mean_free_path_1e-16_ohm_m2": 10.3, "lowest_plasma_frequency_eV": 5.0, "highest_plasma_frequency_eV": 5.26, "resistivity_times_mean_free_path_along_best_axis_1e-16_ohm_m2": 9.43, "resistivity_times_mean_free_path_along_worst_axis_1e-16_ohm_m2": 10.9}, "ground_state": {"method": "r²SCAN", "program": "dft", "energy_above_hull_meV_per_atom": 14, "magnetic_order": "none"}, "notes_on_the_results": {"notes": ["The plasma frequency is 5.26 eV along a, 5.08 along c and 5.00 along b, with a root mean square of 5.12. On their own k-mesh, these sums have 0.65 states per eV and atom at the Fermi level.", "The resistivity times λ is 9.43 × 10⁻¹⁶ Ω m² along a, 10.8 along c and 10.9 along b, with a harmonic mean of 10.3.", "The remaining notes are on the crystal's structure and ground state.", "Another structure of this formula, one built by analogy with a form of Sc₄PdCu₃, in space group P4/mmm, lies 11 meV per atom below the crystal."]}, "run_times": {"this_property": ["r²SCAN single point with band energies (8 atoms, 288 k-points, bands at 107 k-points): 19 s on 4 vCPUs (AMD EPYC).", "r²SCAN single point with band energies, 7 runs (8 atoms, 288 k-points): from 8 s (bands at 249 k-points) to 16 s (bands at 812 k-points) on 16 vCPUs (AMD EPYC), summing to 87 s.", "BoltzTraP2, band interpolation and Boltzmann transport, 4 runs (8 atoms, 8 bands): from 6 s (107 irreducible k-points) to 25 s (1,624 irreducible k-points) on 4 vCPUs, summing to 45 s.", "Together these used 27 vCPU-minutes."]}}